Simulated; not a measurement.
{"formula": "VW4Al", "space_group": "C2/m", "property": "electric field gradients and quadrupole couplings", "method": {"name": "r²SCAN", "program": "dft", "known_error": "In our tests on 74 crystals, 83 quadrupole couplings of various elements lay typically 10% from the measured ones, and within 25% four times in five, though small ones can be far off."}, "notes": ["The gradients are for atoms at rest. Vzz is the tensor's principal value of largest size. A coupling is the size of eQVzz/h, for the isotope's tabulated quadrupole moment Q (Stone, IAEA, INDC(NDS)-0833, 2021). A site's number counts its element's sites in the structure's order.", "Spin–orbit coupling is left out, which can move the gradients at and beside W. In our tests it moved some heavy elements' by next to nothing, and Bi's in Bi₂Se₃ by over half.", "We haven't compared a gradient at W1 and W2 with measurement, so the known error doesn't cover it."], "caution": "Some of these results are doubtful; see the notes after them.", "structure": {"cell": {"a": 9.333, "b": 4.426, "c": 5.443, "beta": 125.28}, "sites": [["V", "2a", 0, 0, 0], ["W", "4i", 0.3267, 0, 0.4986], ["W", "4i", 0.3402, 0, 0.017], ["Al", "2c", 0, 0, 0.5]], "relaxed_in": "r²SCAN", "starting_structure": "a calculated one from the Alexandria database"}, "values": {"sites": {"V": {"Vzz_1e21_V_per_m2": 3.97, "asymmetry": 0.4, "isotope": "51V", "quadrupole_coupling_size_MHz": 4.99, "highest_NQR_line_MHz": 1.05}, "W1": {"Vzz_1e21_V_per_m2": -9.17, "asymmetry": 0.78}, "W2": {"Vzz_1e21_V_per_m2": -8.5, "asymmetry": 0.81}, "Al": {"Vzz_1e21_V_per_m2": 0.1, "asymmetry": 0.69, "Vzz_axis": "at 26° to its shortest bond (to V)", "isotope": "27Al", "quadrupole_coupling_size_MHz": 0.363, "highest_NQR_line_MHz": 0.101}}}, "ground_state": {"method": "r²SCAN", "program": "dft", "energy_above_hull_meV_per_atom": 43, "magnetic_order": "none"}, "notes_on_the_results": {"notes": ["By Löwdin's projections, Al's p orbital along the axis of Vzz holds 0.90 electrons, and the two across it 0.89 each on average. These counts move charge from anions to cations, so they compare only between sites with like neighbours, and to about 0.03 electron. In our tests an imbalance of under 0.2 electron followed the gradient poorly.", "At V, W1 and W2, a coarser mesh of k-points may change the gradient by up to a quarter, or by 0.04 × 10²¹ V/m² where it is small.", "Where the asymmetry is near 1, Vzz's sign and axis say little."]}, "run_times": {"this_property": ["r²SCAN single point with electric field gradients, 2 runs (6 atoms): 14 s (2,025 k-points) and 30 s (4,500 k-points) on 16 vCPUs (AMD EPYC).", "r²SCAN single point (6 atoms, 972 k-points): 20 s on 4 vCPUs (AMD EPYC).", "Together these used 13 vCPU-minutes."]}}